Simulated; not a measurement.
{"formula": "Y2Ge", "space_group": "Cmcm", "property": "orbital make-up of the electronic states", "method": {"name": "r²SCAN, with Löwdin's projections of the states", "program": "our DFT code", "known_error": "In our tests on 61 crystals, our DFT code and VASP agreed within 0.05 eV on a centre and 1 point on a share nine times in ten, but another choice of orbitals often changes a share by 10 to 60% of itself, and typically moves a centre by 0.1 eV, or by 0.3 for an early metal's d and 0.7 for a metal's p."}, "notes": ["Our DFT code projects the states on free atoms' orbitals, made orthogonal by Löwdin's method, and our own script averages over energy, so counts and shares are approximate.", "A shell's centre is the mean energy of the middle 80% of its filled states, over all its element's atoms, and its marks are the means around their 10% and 90% points. Its count includes its share of the bonds, so a formally empty shell has one too.", "Energies are from the Fermi level, and states are counted down to −17 eV. A shell may have gaps between its marks, so its centre is a mean and needn't be a level. Weight in a distant band can pull a mark far out, and the centre too.", "Densities of states are of both spins, and are converged to about 5%, except beside narrow peaks and in dips. Those at the Fermi level are averaged over about 0.1 eV, so beside a steep edge they take in its tail.", "The rest of the states lies in shells that aren't named, such as most elements' outer s, or in no orbital, as between the atoms. Most metals' empty p shells aren't projected on, so their neighbours' counts and shares take in part of that weight.", "The d shell of Y is wide enough to take in part of the neighbours' states, so its weight in the filled states and at the Fermi level can be too high."], "caution": "The crystal's structure or ground state is in some doubt; see the notes after the results.", "values": {"filled_shells": {"Y 4d": {"electrons_per_atom": 2.0, "centre_eV": -1.72, "lower_mark_eV": -5.5, "upper_mark_eV": -0.4}, "Ge 4s": {"electrons_per_atom": 1.4, "centre_eV": -8.49, "lower_mark_eV": -9.0, "upper_mark_eV": -7.2}, "Ge 4p": {"electrons_per_atom": 3.2, "centre_eV": -2.29, "lower_mark_eV": -3.6, "upper_mark_eV": -1.3}}, "states_at_the_fermi_level_per_eV_per_atom": 0.27, "mean_states_per_eV_per_atom_in_ranges_from_the_fermi_level": {"−1.5 to 0 eV": 0.56, "−0.3 to 0 eV": 0.38, "0 to 0.3 eV": 0.6, "0 to 1.5 eV": 0.91}, "shares_at_the_fermi_level_percent": {"Y 4d": 84, "Ge 4p": 6, "Ge 4s": 1, "the rest": 10}, "states_at_the_fermi_level_per_eV_per_atom_of_its_element": {"Y 4d": 0.34, "Ge 4s": 0.006, "Ge 4p": 0.047}}, "structure": {"cell": {"a": 4.193, "b": 11.775, "c": 6.462}, "sites": [["Y", "4a", 0, 0, 0], ["Y", "4c", 0, 0.2901, 0.25], ["Ge", "4c", 0, 0.6147, 0.25]], "relaxed_in": "r²SCAN", "starting_structure": "a calculated one from the Open Quantum Materials Database"}, "ground_state": {"method": "r²SCAN", "program": "our DFT code", "energy_above_hull_meV_per_atom": 77, "magnetic_order": "none"}, "notes_on_the_results": {"notes": ["Within 1.5 eV of the Fermi level the density of states, per eV and atom and averaged over about 0.1 eV, is highest (1.46) at +0.55 eV. It stays above half of that from +0.18 to +1.23 eV. Within 1.5 eV of the Fermi level it is lowest (0.27) at the Fermi level.", "The remaining notes are on the crystal's structure and ground state.", "The crystal's relaxation began in space group Pnma with 12 atoms in the primitive cell, and ended within 0.03 Å of the higher symmetry of space group Cmcm.", "Started from a learned potential's guess instead, DFT relaxes the crystal into another form, with space group Pnma and 25.98 Å³ per atom, which is 16 meV per atom lower, and which the energy above the hull doesn't count."]}, "run_times": {"this_property": ["Our DFT code, r²SCAN single point with density of states (6 atoms, 486 k-points, 2,890-point k-mesh for the density of states): 17 s on 16 vCPUs (AMD EPYC)."]}}